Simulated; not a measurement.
{"property": "how strain changes a point defect's energies", "host": "fcc Cu", "formula": "Cu", "defect": "Mg on a site of Cu", "symbol": "Mg_Cu", "method": "Plane-wave PAW DFT, in a supercell of 108 sites with 6×6×6 k-points, Methfessel–Paxton smearing of 0.2 eV and the defect's own symmetry, at 0 K and without vibrations, dispersion or spin–orbit coupling. It started on that site and was rattled and relaxed, and no other site was searched. PBEsol relaxed the atoms to 0.005 eV/Å without strain, and to 0.01 at each strain of the series. r²SCAN and RPBE each moved the atoms again, without strain. Each method has its own lattice and elastic constants, and its cutoff's middle is 390 eV in PBEsol, 450 eV in r²SCAN and 390 eV in RPBE. Each relaxed cell was searched for lower electronic states of that symmetry. A strained one starts from the unstrained structure and magnetic order, so another form may come lower under strain. Dipoles come from the stress less the perfect supercell's, averaged over the defect's own symmetry.", "known_error": "On about 4×4×4 k-points the main method (PBEsol, or RPBE in Fe, Co and Ni) missed 63 measured volumes of solutes and vacancies in elemental metals by just over 25% of their mean size on average, with every clear sign right, which narrowly fails a mark that was set beforehand. It was worst in iron and for both vacancies that were checked, whose contractions came out about twice the measured ones. No compound was checked. The series' departures from straight lines depend on the k-mesh, and are unsure.", "definitions": "Strain and stress are positive in tension. The conventional cell's a lies along x and its b in the plane of x and y, and tensors are listed as xx, yy, zz, yz, xz and xy. The elastic dipole is minus the formation energy's slope in the strain, with the atoms' chemical potentials fixed. The relaxation volume is that energy's slope in the pressure, where 1 Å³ is 6.24 meV/GPa. It's the crystal's change of volume at a fixed number of sites. An atom's listed neighbours are only its nearest, and may leave out bonds that are over about a tenth longer. Under biaxial strain the crystal is a film on the named plane with a free face, and under uniaxial stress a bar along the named direction with free sides, both by linear elasticity.", "notes": [], "host_crystal": {"space_group": "Fm-3m", "a_b_c_Å": {"PBEsol": [3.563, 3.563, 3.563], "r²SCAN": [3.576, 3.576, 3.576], "RPBE": [3.673, 3.673, 3.673]}, "volume_per_atom_Å3": {"PBEsol": 11.31, "r²SCAN": 11.43, "RPBE": 12.39}, "bulk_modulus_GPa": {"PBEsol": 168, "r²SCAN": 163, "RPBE": 124}, "elastic_constants_in_PBEsol_GPa": {"C11": 210, "C12": 148, "C44": 93}}, "structure_in_PBEsol": {"point_group_within_0.04_Å": "m-3m", "in_words": "One Mg has 12 Cu at 2.57 Å, and lies on a site of Cu, which in the perfect crystal has 12 neighbours at a mean 2.52 Å.", "nearest_atoms_Å": ["Mg 0.00 0.00 0.00", "Cu 1.82 1.82 0.00", "Cu 1.82 0.00 1.82", "Cu 1.82 0.00 -1.82", "Cu -1.82 1.82 0.00", "Cu -1.82 -1.82 0.00", "Cu 0.00 -1.82 -1.82", "Cu -1.82 0.00 1.82", "Cu 0.00 1.82 1.82", "Cu 0.00 -1.82 1.82", "Cu 1.82 -1.82 0.00", "Cu -1.82 0.00 -1.82", "Cu 0.00 1.82 -1.82"]}, "Bader_charges_and_volumes_in_PBEsol": "Mg +1.53 e and 5.2 Å³", "elastic_dipole_eV": {"PBEsol": [5.6, 5.6, 5.6, 0.0, 0.0, 0.0], "r²SCAN": [5.5, 5.5, 5.5, 0.0, 0.0, 0.0], "RPBE": [4.6, 4.6, 4.6, 0.0, 0.0, 0.0]}, "relaxation_volume_Å3": {"PBEsol": 5.4, "r²SCAN": 5.4, "RPBE": 6.0}, "slopes_of_the_formation_energy": {"meV_per_%_of_biaxial_strain": {"(1 1 1)": {"PBEsol": -72, "r²SCAN": -71, "RPBE": -61}}, "meV_per_%_of_strain_under_uniaxial_stress": {"[1 0 0]": {"PBEsol": -10, "r²SCAN": -9, "RPBE": -9}}}, "agreement_of_the_methods": "Each of the defect's volumes and slopes has 3 methods. Of the 3 that aren't close to zero, they agree on every sign, and their range is a median 11% of the largest size.", "series_in_PBEsol": {"hydrostatic_pressure": {"volume_change_%": [-1.5, 0.0, 1.5], "pressure_GPa": [2.62, 0.0, -2.42], "defect": {"change_in_formation_energy_meV": [85, 0, -84], "mean_distance_from_Mg_to_its_12_nearest_Cu_Å": [2.557, 2.572, 2.586]}}, "biaxial_strain_on_(1 1 1)": {"strain_%": [-2.0, -1.0, 0.0, 1.0, 2.0], "stress_GPa": [-7.39, -3.45, 0.0, 3.0, 5.59], "volume_change_per_unit_strain": 1.28, "defect": {"change_in_formation_energy_meV": [142, 71, 0, -73, -146], "mean_distance_from_Mg_to_its_12_nearest_Cu_Å": [2.547, 2.559, 2.572, 2.586, 2.599]}}, "uniaxial_stress_along_[1 0 0]": {"strain_%": [-1.0, 0.0, 1.0], "stress_GPa": [-0.84, 0.0, 0.92], "volume_change_per_unit_strain": 0.17, "defect": {"change_in_formation_energy_meV": [9, 0, -11], "mean_distance_from_Mg_to_its_12_nearest_Cu_Å": [2.571, 2.572, 2.574]}}}, "run_times": ["PBEsol relaxation, in the DFT code (108 atoms): 47 s on 16 vCPUs (AMD EPYC).", "PBEsol relaxation and search for lower states of the perfect supercell, in the DFT code (108 atoms): 97 s on 16 vCPUs (AMD EPYC).", "PBEsol relaxation and search for lower states, in the DFT code (108 atoms): 133 s on 16 vCPUs (AMD EPYC).", "PBEsol relaxations and searches for lower states under strain of the perfect supercell, in the DFT code, 3 runs (108 atoms): 188 to 778 s each on 16 vCPUs (AMD EPYC).", "PBEsol relaxations and searches for lower states under strain, in the DFT code, 3 runs (108 atoms): 539 to 961 s each on 16 vCPUs (AMD EPYC, Intel Xeon).", "r²SCAN relaxation and search for lower states of the perfect supercell, in the DFT code (108 atoms): 186 s on 16 vCPUs (AMD EPYC).", "r²SCAN relaxation and search for lower states, in the DFT code (108 atoms): 206 s on 16 vCPUs (AMD EPYC).", "RPBE relaxation and search for lower states of the perfect supercell, in the DFT code (108 atoms): 114 s on 16 vCPUs (AMD EPYC).", "RPBE relaxation and search for lower states, in the DFT code (108 atoms): 170 s on 16 vCPUs (AMD EPYC)."]}